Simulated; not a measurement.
{"formula": "BaLa2Mg2In2", "space_group": "R-3m", "property": "plasma frequency and Fermi velocity", "method": {"name": "r²SCAN", "program": "The DFT code and BoltzTraP2 26.3.1", "known_error": "In our tests on 28 metals, its plasma frequencies missed the measured ones by 13% in the median and were mostly too high, most of all in the magnets Fe and FeSn, at 1.7 and 2.6 times the measured."}, "notes": ["BoltzTraP2 interpolated the bands from 256 irreducible k-points. The sums over the Fermi surface are at 300 K, without spin–orbit coupling. The plasma frequency is Drude's, unscreened. All electrons are taken to have one mean free path λ, which isn't calculated. Correlations that make electrons heavier are left out."], "structure": {"cell": {"a": 5.1, "c": 30.791}, "sites": [["Ba", "3a", 0, 0, 0], ["La", "6c", 0, 0, 0.136], ["Mg", "6c", 0, 0, 0.4201], ["In", "6c", 0, 0, 0.2521]], "relaxed_in": "r²SCAN", "starting_structure": "a calculated one from the Alexandria database"}, "values": {"plasma_frequency_eV": 1.11, "rms_fermi_velocity_1e5_m_per_s": 2.02, "resistivity_times_mean_free_path_1e-16_ohm_m2": 85.9, "lowest_plasma_frequency_eV": 0.73, "highest_plasma_frequency_eV": 1.26, "resistivity_times_mean_free_path_along_best_axis_1e-16_ohm_m2": 69.0, "resistivity_times_mean_free_path_along_worst_axis_1e-16_ohm_m2": 169}, "ground_state": {"method": "r²SCAN", "program": "dft", "energy_above_hull_meV_per_atom": 78, "magnetic_order": "none"}, "notes_on_the_results": {"notes": ["The plasma frequency is 1.26 eV in the ab plane and 0.73 along c, with a root mean square of 1.11. On their own k-mesh, these sums have 0.38 states per eV and atom at the Fermi level.", "The resistivity times λ is 69.0 × 10⁻¹⁶ Ω m² in the ab plane and 169 along c, with a harmonic mean of 85.9."]}, "run_times": {"this_property": ["r²SCAN single point with band energies (7 atoms, 242 k-points, bands at 48 k-points): 9 s on 4 vCPUs (AMD EPYC).", "r²SCAN single point with band energies, 4 runs (7 atoms, 242 k-points): from 13 s (bands at 132 k-points) to 28 s (bands at 320 k-points) on 16 vCPUs (Intel Xeon), summing to 79 s.", "BoltzTraP2, band interpolation and Boltzmann transport, 3 runs (7 atoms): from 2 s (4 bands, 48 irreducible k-points) to 3 s (5 bands, 256 irreducible k-points) on 4 vCPUs (AMD EPYC), summing to 7 s.", "Together these used 22 vCPU-minutes."]}}